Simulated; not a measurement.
{"material": "amorphous SiO₂/largely crystalline HfO₂ with an oxide layer of 75% Ta and 25% B", "family": "dipole layers between amorphous silica and largely crystalline hafnia", "design": {"dopant": "Ta", "codopant": "B", "share": 25}, "added_cations_1e14_per_cm2": {"B": 1.81, "Ta": 5.44}, "method": "Learned potentials made this structure. NEP89 quenched the two films, and PET-MAD relaxed them, and then, with every mass set to 25 u, melted the middle of the stack at 5000 K, held it at 3200 K for 4.5 ps, cooled it to 1400 K in 9 ps and then to 100 K, and relaxed it. r²SCAN at 500 eV (PAW, Γ point, dipole correction) then relaxed it for up to 12 steps, towards 0.12 eV/Å. Atoms tagged 0 stayed where the potentials put them, and those tagged 2 moved as one body. The undoped stacks' and crystalline oxides' values were calculated beforehand in the DFT code, with the same PAW files. A threshold shift is the vacuum step of a blank, which is the same stack with a layer of HfO₂, less this stack's.", "check_against_measurements": "This method missed its check: for six elements, differences between mean shifts were 0.32 V off, where 0.25 was allowed and predicting no change gives 0.44. That supports a large change's direction, and not its size. The other quantities are unchecked.", "limits": "There is no silicon channel, gate metal or fixed charge, and the layer was put at the interface by hand. The potentials have no explicit long-range electrostatics. PET-MAD's energies favour large dipoles more than r²SCAN's do, so it probably exaggerates differences between layers. The slab's free faces can set its gap. The melt's height is fixed by an assumed volume for each oxide, which the added thickness mostly repeats.", "note": "This is one small glass. Its step scatters from glass to glass by 0.6 to 1.2 V, depending on the layer, so only the mean of many is a prediction. A state's shares are as the DFT code divides it among the atoms, and another division would give other shares.", "zero_of_the_shifts": "The blank only adds HfO₂ to HfO₂, which should shift nothing, yet its vacuum step lies 0.26 ± 0.05 V from that of the stack with no layer, for an unknown cause. So the zero of these shifts is unsure by about that much, and those from the blank were mostly more negative than the measured ones. This layer's mean shift is negative from the blank and positive from the stack with no layer, so the calculation doesn't show which way it moves a threshold.", "threshold_shift_of_all_cells_V": {"mean": -0.189, "standard_error": 0.071, "cells": 127, "mean_from_the_stack_with_no_layer": 0.075}, "r2SCAN": {"vacuum_step_hafnia_less_silica_eV": -1.616, "slab_gap_eV": 4.245, "highest_filled_state_shares": {"O": 0.95, "Si": 0.0, "Hf": 0.02, "Ta": 0.03, "B": 0.0}, "lowest_empty_state_shares": {"O": 0.39, "Si": 0.0, "Hf": 0.6, "Ta": 0.0, "B": 0.0}, "threshold_shift_V": 0.64, "largest_force_left_eV_per_angstrom": 0.105, "dopants": {"B": {"effective_coordination_number": 3.46, "oxygen_bond_angstrom": 1.411, "share_of_its_oxygens_on_Si": 0.43, "share_of_its_oxygens_on_Hf": 0.14}, "Ta": {"effective_coordination_number": 4.65, "oxygen_bond_angstrom": 1.904, "share_of_its_oxygens_on_Si": 0.29, "share_of_its_oxygens_on_Hf": 0.33}}, "Si_O_Si_bridges": 42, "oxygens_on_one_Si": 12, "O_O_bonds": 0}, "structure_from_the_learned_potentials": {"cell_angstrom": [10.5, 10.5, 30.0], "elements": "O O O O O O Si O Si Si Si O O O O O Si Si Si O O O O O O Si Si Si O O O Si O O O O Si O O O O Si O O O O Si Si O O Si Si O O Si O O O O O Si Si Si Si O O O Si O O O Si O O Hf O O Hf O Hf O O O Hf O Hf O O O O Hf O Hf Hf Hf Hf O O O O O O Hf O O O Hf O Hf O O O O Hf O O Hf Hf O O O Hf O O Hf O Hf O O O Hf Hf O O O Hf Hf O O O O Hf O O O O O O Ta Ta O O O O O O O O O B Ta Ta Ta O O Ta O B O O", "tags": "10111001101101000101001001100010000101111001000010001111001111100101010121112212222122111221211121121122211112112222121221122112211122122111222111111111111111111111111111", "positions_angstrom": [[7.861, 2.66, 9.934], [5.072, 6.774, 6.664], [5.956, 5.536, 9.747], [7.864, 4.319, 11.856], [0.47, 8.261, 12.169], [7.881, 7.636, 6.326], [1.552, 8.604, 6.669], [3.922, 6.255, 10.977], [4.357, 5.181, 9.88], [4.148, 9.952, 6.501], [7.791, 0.118, 11.766], [9.237, 0.971, 16.355], [2.979, 3.093, 6.571], [9.165, 9.987, 12.222], [3.766, 5.393, 8.393], [9.77, 1.144, 8.758], [4.413, 2.364, 6.802], [3.566, 7.462, 11.962], [8.202, 1.289, 9.162], [3.802, 3.752, 10.391], [1.189, 4.68, 8.152], [5.832, 3.13, 6.494], [1.262, 0.237, 12.651], [2.469, 7.542, 7.533], [9.342, 5.638, 5.605], [8.822, 6.606, 14.252], [0.079, 9.657, 12.907], [9.357, 4.074, 6.052], [6.7, 7.83, 8.518], [0.802, 9.751, 7.532], [1.016, 6.893, 9.892], [0.252, 5.694, 9.014], [4.373, 0.968, 5.954], [9.897, 6.681, 8.013], [2.63, 5.498, 6.07], [8.149, 6.667, 10.499], [3.447, 0.871, 8.955], [6.517, 9.844, 12.389], [0.644, 9.674, 9.993], [5.719, 2.709, 11.586], [9.324, 6.138, 12.772], [7.42, 2.819, 6.774], [1.883, 1.278, 8.772], [1.9, 2.01, 15.047], [0.444, 3.66, 5.964], [4.423, 2.023, 8.39], [1.805, 4.212, 6.696], [0.62, 0.262, 8.772], [6.053, 8.071, 10.879], [3.784, 10.035, 8.094], [9.432, 7.019, 6.473], [6.34, 7.835, 6.94], [2.737, 8.503, 11.055], [9.964, 4.935, 10.246], [6.702, 6.988, 9.893], [10.109, 6.518, 15.248], [8.34, 2.939, 5.366], [7.462, 1.465, 7.707], [2.79, 6.687, 13.151], [3.879, 0.98, 10.515], [4.16, 2.424, 11.28], [8.873, 5.492, 11.35], [0.723, 6.677, 16.39], [3.541, 6.37, 7.118], [8.438, 3.956, 7.45], [7.696, 0.092, 10.124], [2.795, 9.296, 5.796], [7.303, 2.877, 11.437], [5.598, 9.187, 6.376], [8.228, 8.112, 14.377], [0.24, 7.899, 5.929], [1.166, 8.296, 10.692], [7.721, 3.096, 22.616], [6.344, 1.604, 20.335], [2.188, 6.353, 20.57], [8.954, 2.911, 18.953], [7.721, 10.097, 22.616], [3.883, 1.342, 23.113], [0.196, 3.42, 15.761], [1.217, 6.591, 24.208], [7.765, 1.344, 24.573], [10.249, 6.593, 22.814], [10.248, 3.093, 22.816], [7.66, 3.081, 20.512], [2.512, 4.842, 24.584], [1.218, 3.091, 24.209], [0.979, 8.055, 20.214], [0.612, 5.544, 17.512], [9.363, 10.202, 19.227], [7.764, 4.843, 24.571], [6.472, 3.09, 24.203], [3.498, 8.198, 20.89], [9.135, 4.842, 23.101], [0.2, 2.807, 20.241], [4.889, 5.152, 19.239], [4.832, 8.633, 19.376], [0.071, 1.341, 24.629], [1.243, 4.564, 20.14], [4.506, 0.66, 14.305], [5.325, 1.34, 24.634], [6.551, 4.667, 20.236], [4.09, 0.564, 17.06], [1.218, 10.09, 24.209], [0.071, 4.842, 24.63], [2.471, 6.595, 22.627], [8.996, 4.726, 21.018], [2.036, 4.272, 18.072], [8.77, 8.736, 17.056], [4.885, 1.493, 18.844], [10.247, 10.091, 22.818], [0.803, 8.134, 17.121], [1.285, 1.289, 20.736], [4.996, 10.091, 22.821], [6.472, 6.59, 24.202], [2.512, 1.345, 24.585], [5.324, 8.34, 24.634], [2.573, 9.428, 16.895], [9.135, 1.342, 23.101], [3.07, 6.006, 18.751], [2.47, 3.096, 22.626], [7.722, 6.595, 22.616], [7.82, 6.434, 20.428], [6.917, 10.384, 15.398], [2.512, 8.344, 24.583], [3.884, 8.341, 23.111], [1.59, 10.101, 18.476], [10.01, 8.421, 18.742], [5.325, 4.841, 24.634], [7.764, 8.343, 24.57], [2.568, 4.023, 16.159], [1.993, 9.979, 20.404], [7.87, 10.283, 20.434], [0.07, 8.34, 24.631], [4.996, 3.091, 22.821], [4.812, 5.214, 14.756], [6.472, 10.09, 24.203], [9.135, 8.341, 23.1], [5.927, 6.989, 19.692], [6.396, 9.784, 19.219], [8.531, 8.367, 20.954], [4.996, 6.59, 22.819], [3.883, 4.841, 23.112], [2.47, 10.097, 22.627], [3.836, 5.164, 21.017], [4.034, 8.375, 17.641], [3.875, 0.049, 19.911], [0.785, 2.691, 18.266], [7.869, 1.642, 12.329], [2.639, 0.864, 13.847], [2.981, 5.478, 14.564], [5.893, 2.831, 15.1], [6.264, 1.782, 17.502], [1.712, 4.211, 14.029], [3.942, 3.298, 18.811], [3.28, 2.255, 12.604], [5.758, 5.083, 17.366], [2.248, 6.706, 15.78], [8.956, 6.759, 18.927], [8.059, 3.678, 16.476], [1.536, 3.388, 15.227], [8.672, 9.634, 15.523], [5.563, 1.096, 15.799], [6.445, 4.534, 15.74], [4.714, 8.331, 12.732], [9.015, 1.529, 21.058], [9.528, 2.666, 17.006], [2.448, 9.818, 14.986], [5.793, 8.758, 12.015], [7.597, 5.65, 14.741], [10.298, 9.659, 14.505]]}, "structure_after_r2SCAN": {"cell_angstrom": [10.5, 10.5, 30.0], "elements": "O O O O O O Si O Si Si Si O O O O O Si Si Si O O O O O O Si Si Si O O O Si O O O O Si O O O O Si O O O O Si Si O O Si Si O O Si O O O O O Si Si Si Si O O O Si O O O Si O O Hf O O Hf O Hf O O O Hf O Hf O O O O Hf O Hf Hf Hf Hf O O O O O O Hf O O O Hf O Hf O O O O Hf O O Hf Hf O O O Hf O O Hf O Hf O O O Hf Hf O O O Hf Hf O O O O Hf O O O O O O Ta Ta O O O O O O O O O B Ta Ta Ta O O Ta O B O O", "tags": "10111001101101000101001001100010000101111001000010001111001111100101010121112212222122111221211121121122211112112222121221122112211122122111222111111111111111111111111111", "positions_angstrom": [[7.84, 2.655, 9.927], [5.072, 6.774, 6.664], [5.962, 5.528, 9.744], [7.836, 4.317, 11.834], [0.423, 8.242, 12.171], [7.881, 7.636, 6.326], [1.552, 8.604, 6.669], [3.921, 6.281, 10.935], [4.363, 5.179, 9.877], [4.148, 9.952, 6.501], [7.777, 0.112, 11.774], [9.204, 0.87, 16.407], [2.979, 3.093, 6.571], [9.124, 9.971, 12.288], [3.766, 5.393, 8.393], [9.77, 1.144, 8.758], [4.413, 2.364, 6.802], [3.551, 7.426, 11.981], [8.202, 1.289, 9.162], [3.803, 3.755, 10.412], [1.189, 4.68, 8.152], [5.832, 3.13, 6.494], [1.228, 0.213, 12.672], [2.469, 7.542, 7.533], [9.342, 5.638, 5.605], [8.83, 6.53, 14.255], [0.054, 9.629, 12.935], [9.357, 4.074, 6.052], [6.7, 7.83, 8.518], [0.802, 9.751, 7.532], [1.009, 6.896, 9.891], [0.252, 5.694, 9.014], [4.373, 0.968, 5.954], [9.897, 6.681, 8.013], [2.63, 5.498, 6.07], [8.161, 6.657, 10.489], [3.447, 0.871, 8.955], [6.483, 9.854, 12.376], [0.643, 9.674, 9.997], [5.708, 2.687, 11.593], [9.327, 6.084, 12.77], [7.42, 2.819, 6.774], [1.883, 1.278, 8.772], [1.948, 1.918, 15.099], [0.444, 3.66, 5.964], [4.423, 2.023, 8.39], [1.805, 4.212, 6.696], [0.62, 0.262, 8.772], [6.075, 8.055, 10.893], [3.784, 10.035, 8.094], [9.432, 7.019, 6.473], [6.34, 7.835, 6.94], [2.703, 8.492, 11.115], [9.966, 4.923, 10.239], [6.709, 6.982, 9.893], [10.133, 6.444, 15.227], [8.34, 2.939, 5.366], [7.462, 1.465, 7.707], [2.82, 6.572, 13.144], [3.877, 0.976, 10.512], [4.148, 2.413, 11.29], [8.87, 5.472, 11.338], [0.75, 6.596, 16.365], [3.541, 6.37, 7.118], [8.438, 3.956, 7.45], [7.719, 0.087, 10.131], [2.795, 9.296, 5.796], [7.288, 2.87, 11.432], [5.598, 9.187, 6.376], [8.226, 8.031, 14.371], [0.24, 7.899, 5.929], [1.143, 8.291, 10.706], [7.622, 2.973, 22.664], [6.266, 1.505, 20.358], [2.152, 6.248, 20.603], [8.911, 2.775, 19.008], [7.621, 9.974, 22.665], [3.783, 1.219, 23.162], [0.224, 3.281, 15.845], [1.118, 6.468, 24.257], [7.665, 1.221, 24.622], [10.15, 6.47, 22.863], [10.149, 2.97, 22.865], [7.593, 2.955, 20.557], [2.412, 4.719, 24.633], [1.118, 2.968, 24.257], [0.942, 7.95, 20.223], [0.61, 5.483, 17.51], [9.338, 10.025, 19.289], [7.665, 4.72, 24.62], [6.372, 2.967, 24.251], [3.45, 8.09, 20.934], [9.035, 4.719, 23.149], [0.145, 2.712, 20.305], [4.847, 5.049, 19.268], [4.783, 8.536, 19.417], [-0.028, 1.218, 24.678], [1.184, 4.48, 20.183], [4.51, 0.637, 14.324], [5.226, 1.218, 24.683], [6.502, 4.545, 20.251], [4.064, 0.485, 17.076], [1.118, 9.967, 24.258], [-0.029, 4.72, 24.679], [2.372, 6.472, 22.676], [8.93, 4.599, 21.062], [1.993, 4.177, 18.102], [8.771, 8.629, 17.05], [4.829, 1.405, 18.867], [10.148, 9.968, 22.866], [0.817, 8.054, 17.096], [1.207, 1.17, 20.778], [4.896, 9.968, 22.87], [6.372, 6.467, 24.251], [2.412, 1.222, 24.634], [5.225, 8.217, 24.682], [2.566, 9.38, 16.896], [9.035, 1.219, 23.15], [3.031, 5.904, 18.785], [2.37, 2.973, 22.674], [7.623, 6.472, 22.664], [7.76, 6.319, 20.466], [6.894, 10.286, 15.426], [2.413, 8.221, 24.631], [3.784, 8.218, 23.16], [1.56, 10.005, 18.491], [10.008, 8.286, 18.718], [5.225, 4.718, 24.682], [7.664, 8.22, 24.619], [2.582, 3.946, 16.196], [1.942, 9.874, 20.418], [7.83, 10.146, 20.472], [-0.029, 8.217, 24.679], [4.896, 2.968, 22.87], [4.827, 5.093, 14.785], [6.372, 9.967, 24.252], [9.036, 8.218, 23.149], [5.877, 6.882, 19.723], [6.349, 9.682, 19.261], [8.422, 8.239, 21.039], [4.896, 6.467, 22.868], [3.783, 4.718, 23.161], [2.37, 9.974, 22.675], [3.789, 5.052, 21.057], [3.975, 8.302, 17.69], [3.824, -0.045, 19.947], [0.752, 2.6, 18.345], [7.869, 1.642, 12.319], [2.64, 0.799, 13.855], [2.996, 5.357, 14.568], [5.979, 2.738, 15.117], [6.221, 1.715, 17.542], [1.689, 4.106, 14.076], [3.888, 3.208, 18.837], [3.273, 2.212, 12.616], [5.756, 4.972, 17.402], [2.27, 6.611, 15.76], [8.909, 6.668, 18.976], [8.076, 3.606, 16.539], [1.55, 3.292, 15.28], [8.655, 9.546, 15.53], [5.567, 1.022, 15.824], [6.466, 4.45, 15.778], [4.704, 8.307, 12.732], [8.941, 1.401, 21.103], [9.513, 2.558, 17.071], [2.477, 9.726, 14.962], [5.78, 8.746, 12.016], [7.624, 5.563, 14.773], [10.299, 9.605, 14.54]]}, "run_times": ["melt and quench of 2 cells with the learned potential PET-MAD, 64 runs (170 atoms): 2,229 to 7,857 s each on 4 vCPUs (AMD EPYC, Intel Xeon).", "r²SCAN relaxation, 128 runs (170 atoms): 117 to 1,176 s each on 16 vCPUs (AMD EPYC, Intel Xeon).", "HSE06 single point, 4 runs (170 atoms): 427 to 1,407 s each on 16 vCPUs (AMD EPYC, Intel Xeon)."]}